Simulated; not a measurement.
{"formula": "CdIn2O4", "space_group": "Fd-3m", "property": "relaxed structure and ground state", "method": {"name": "SCAN", "program": "VASP 6.6.1", "in_general": "The crystal is relaxed with density functional theory in VASP, a plane-wave PAW code, using SCAN, a meta-GGA functional, with spin. DFT starts from a learned potential's guess (PET-MAD or PET-OMat) where that lies near the starting structure, and from the starting structure too where the guess goes far. A few collinear magnetic orders are tried wherever a moment survives, and the relaxation keeps the starting symmetry unless such an order lowers it. All this is at 0 K, for perfectly ordered crystals, without zero-point energy, spin–orbit coupling, a Hubbard U or long-range dispersion forces. VASP gives the energies, forces and stresses, and our own optimiser moves the atoms and the cell, with the stress corrected for the finite cutoff.", "caveats": ["It is calculated as a normal spinel, with all the Cd on the tetrahedral sites. Real samples can be partly inverted."]}, "values": {"volume_Å3_per_atom": 13.82, "density_g_per_cm3": 6.97, "formation_energy_eV_per_atom": -1.683, "band_gap_eV": 1.5, "least_direct_gap_eV": 1.56, "magnetic_order": "none"}, "structure": {"origin_choice": 2, "cell": {"a": 9.181}, "sites": [["Cd", "8a", 0.125, 0.125, 0.125], ["In", "16d", 0.5, 0.5, 0.5], ["O", "32e", 0.263, 0.263, 0.263]], "relaxed_in": "SCAN", "starting_structure": "a measured one from the Crystallography Open Database", "before_relaxation": {"space_group": "Fd-3m", "origin_choice": 2, "cell": {"a": 9.166}, "sites": [["Cd", "8a", 0.125, 0.125, 0.125], ["In", "16d", 0.5, 0.5, 0.5], ["O", "32e", 0.26, 0.26, 0.26]]}}, "measured": ["Measured at an unlisted temperature: a = 9.166 Å (Zeitschrift für Kristallographie 140, 410, 1974; COD 8104161). The relaxed volume is 0.5% larger. In the measured cell, the relaxed fractional coordinates put every atom within 0.05 Å of its measured place."], "notes_on_the_results": {"notes": ["Relaxed CdIn₂O₄: space group Fd-3m, 14 atoms in the primitive cell, 13.82 Å³ per atom, 6.97 g/cm³", "Neighbours: Cd has 4 O at 2.19 Å [CdO₄ tetrahedron]. In has 6 O at 2.18 Å [InO₆ octahedron, angles 84 to 96°]. O has 3 In at 2.18 Å and 1 Cd at 2.19 Å. The shortest In–In distance is 3.25 Å, Cd–In 3.81 Å and Cd–Cd 3.98 Å.", "Formation energy: −1.683 eV per atom, from hcp Cd (space group P6_3/mmc), tetragonal In (space group I4/mmm) and O₂ molecules.", "Magnetism: no moments survive from a start with parallel spins.", "Band gap (SCAN): 1.50 eV, indirect, from L to Γ. The least direct gap is 1.56 eV, at Γ."]}, "run_times": {"this_calculation": ["VASP, SCAN single point, 2 runs (14 atoms): 5.7 min (3×3×3 k-mesh, spin-polarised, light settings) and 5.7 min (5×5×5 k-mesh) on 4 vCPUs (AMD EPYC).", "The learned potential PET-OMat, finite-difference Hessian to precondition DFT's relaxation (14 atoms): 13 s on 4 vCPUs (AMD EPYC).", "VASP, SCAN relaxation (14 atoms, 3×3×3 k-mesh, 3 steps): 11 min on 4 vCPUs (AMD EPYC).", "VASP, SCAN single point with band energies (14 atoms, 4×4×4 k-mesh, bands at 49 k-points): 15 min on 4 vCPUs (AMD EPYC).", "Together these used 2.5 vCPU-hours."]}}